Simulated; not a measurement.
{"formula": "Ta2WFe", "space_group": "P4/mmm", "property": "optical response and colour of a metal", "method": {"name": "r²SCAN", "program": "dft", "known_error": "In our tests on 21 metals, its reflectance near 633 nm missed the measured one by 4 percentage points in the median, but by 19 to 28 in copper, TiN and AuAl₂, and in an earlier test by 38 in VN."}, "notes": ["The spectrum is that of independent particles, without local fields or spin–orbit coupling. The free electrons' damping isn't calculated, but taken as 0.1 eV. The transitions between bands are smeared by 0.1 eV, and their lifetimes, which would smooth peaks and dips, are left out.", "A reflectance is a flat surface's at normal incidence, and the colour is that of its mirror reflection in daylight. They and ε are means over polarisations. The film is free-standing and has that mean ε, and the sunlight is AM1.5G. The sphere is far smaller than the wavelength, and a value for a range is a mean over photon energy.", "These are the figures of the magnetic order that is given, and can change much with that order. The plasma energy and colour can be far off if the moments are false.", "The lowest plasmon is taken as the first energy at which ε₁ rises through zero with an ε₂ under 2, or under 5 if that zero is sharp. The strongest peak of energy loss can lie far higher. Over 8 eV ε₁ often grazes zero, so the plasmon can be many eV wide, and another zero could have counted. Its energy hasn't been tested against measurement.", "The remaining notes are on the crystal's structure and ground state.", "r²SCAN puts the magnetic metals Cr, Fe and Co too low in energy beside many of their compounds, so one that has been made can seem unstable, most of all where that element is among its competing phases.", "r²SCAN can give a metal moments that are too large, or that the real one lacks, and can choose the wrong order."], "structure": {"cell": {"a": 3.178, "c": 6.228}, "sites": [["Ta", "2g", 0, 0, 0.2577], ["W", "1c", 0.5, 0.5, 0], ["Fe", "1d", 0.5, 0.5, 0.5]], "relaxed_in": "r²SCAN", "starting_structure": "a calculated one from the Alexandria database"}, "values": {"unscreened_plasma_energy_of_free_electrons_eV": 5.41, "polarisation_of_plasmon_and_onset": "none, as they are those of the mean ε", "lowest_plasmon_eV": 22.19, "interband_onset_eV": null, "reflectance_percent": {"450 nm": 56, "550 nm": 56, "633 nm": 55, "650 nm": 54}, "permittivity_at_633_nm": {"ε1": 6.6, "ε2": 26}, "interband_ε2": {"0.5 eV": 53, "0.75 eV": 42, "1 eV": 38, "1.25 eV": 29, "1.5 eV": 23, "2 eV": 27, "3 eV": 19, "5 eV": 15}, "colour_CIELAB": {"L*": 80, "a*": -1, "b*": 0, "C*": 1}, "sunlight_absorbed_by_an_opaque_piece_percent": 40, "daylight_through_a_10_nm_film_percent": 16, "width_of_hyperbolic_range_eV": 0.0, "absorption_of_a_small_sphere_in_water_um2_per_um3": {"400 to 700 nm": 11, "700 to 1350 nm": 4.9}, "mean_interband_ε2_from_800_to_2500_nm": 36}, "ground_state": {"method": "r²SCAN", "program": "dft", "energy_above_hull_meV_per_atom": 54, "magnetic_order": "ferromagnetic"}, "notes_on_the_results": {"notes": ["The mean ε₁ first rises through zero at 1.47 eV, but with an ε₂ of 24 that is too damped to count as a plasmon. The lowest zero that is sharp, or has little loss, is the plasmon at 22.19 eV.", "The mean ε₂ of the transitions between bands is already over 1 at 0.3 eV, the lowest energy that is looked at, so no onset is given. A clear window, in which it stays under 1 just above the plasmon, is looked for only where the plasmon lies under 5 eV.", "At 633 nm, depending on the polarisation, it reflects 56% across c and 52% along c, a contrast of 4 points.", "The absorption of a small sphere of it in water has no strong, clear peak between 0.5 and 5 eV, but rises to 35 μm² per μm³ by 5 eV. The sphere's plasmon needs ε₁ near −3.5 and a small ε₂.", "From 2.38 eV to 2.73 eV, ε₁ is negative for one polarisation and positive for another, and that is the widest of several such stretches. But to count as hyperbolic it has to be larger in size than ε₂ in both, and no such range is 0.05 eV wide. Within that stretch it comes nearest at 2.68 eV, where ε is −0.92 + 22i across c and 1.0 + 26i along c."]}, "run_times": {"this_property": ["r²SCAN single point with independent-particle optics (4 atoms, 3,388 k-points, 847-point k-mesh for the optics, 70 bands, k·p interpolation between the k-points, spin-polarised): 1.7 min on 4 vCPUs (AMD EPYC)."]}}